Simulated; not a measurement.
{"subject": "Segregation of O to the coincidence interface of W(001) with TiN(001)", "series": ["Guests at the coincidence interface of W(001) with TiN(001), in which the guest changes", "O at the interfaces of W (bcc), in which the other material or the faces that meet changes"], "method": "Plane-wave PAW r²SCAN, at a cutoff of 540 eV, with no spin–orbit coupling, zero-point energy or entropy. The periodic cell has 143 sites and one guest for every 0.80 nm² of the interface, 9.0 Å from its images. Its size is fixed, and its second interface, whose atoms are held, is 14.6 Å away across the W. The learned potential PET-MAD proposed forms at the interface from 78 starts. r²SCAN relaxed 7 of those forms, mostly the likeliest to be lowest. The perfect crystal, in a cell of 128 sites, was searched likewise. The starts had the guest both on sites and in holes, and an atom that it replaces goes to the perfect crystal. The interface has more symmetry than the whole cell, so some of the forms that were relaxed may be near copies. Only the lowest of any that match is listed. A guest beside a vacancy wasn't tried, and a large one may lie lower there. Nor was it tried on the sites of the TiN or inside that, where it may lie lower. Relaxations ran to 0.015 eV/Å, looser than the program's default, on 5 k-points with a Gaussian smearing of 0.25 eV. Each energy is a single point on 30 k-points, at a smearing of 0.15 eV, with a search for lower electronic states, extrapolated to no smearing. In those the program solves a few k-points and interpolates to the rest, which isn't its default, and the search's trials take a coarser mesh. The other cells' meshes are about as dense. The other methods are such single points on r²SCAN's lowest structures, scaled to their own volume of W: PBEsol (510 eV, lengths × 0.9952) and RPBE (510 eV, lengths × 1.0091). Neighbours are an element's atoms up to 1.25 times as far as its nearest. A segregation energy is a form's energy less that of the guest's lowest form in the perfect crystal, so a negative one means that the interface binds it. Whether the guest would dissolve or precipitate isn't tested.", "known_errors": "In our tests on 6 cases at interfaces, twice the area moved the lowest segregation energy by 0.04 eV on average (8% of the mean size, and at most 0.11 eV), and the change in the work of separation by 0.07 eV on average (8% of the mean size, and at most 0.18 eV). Harder searches on other potentials found a form over 0.05 eV lower, in the bulk or at the interface, in none of 20 random cases, and on the faces in 4 of 20. None of those tests had a compound wire or SiO2. ", "lab_check": "Too few measurements could be compared to pass or fail our segregation energies at interfaces. Against the only one, a loosely measured enthalpy at Al's interface with Al₂O₃, r²SCAN bound the guest too weakly, by 57% of the measured size.", "clean_interface": {"method": "r²SCAN", "surface_cells_of_wire_and_partner": [8, 9], "angle_between_their_shortest_lattice_vectors_deg": 45.0, "wire_strain_percent": 0, "partner_principal_strains_percent": [-0.2, -0.2], "wire_thickness_A": 14.6, "partner_thickness_A": 8.7, "wire_atoms_in_a_full_layer": 8, "wire_atoms_added_at_the_interface": -1, "wires_outer_layers": [{"atoms": 7, "spacing_from_the_partners_first_layer_A": 2.14}], "pairs_across_the_interface": {"W-N": {"shortest_A": 2.17, "within_2.8_A": {"pairs_per_nm2": 8.7, "mean_A": 2.23}}, "W-Ti": {"shortest_A": 2.57, "within_3.86_A": {"pairs_per_nm2": 39.8, "mean_A": 3.21}}}, "work_of_separation_J_m2": 2.54, "parted_face": "The faces keep the interface's own arrangement or number of atoms, so they aren't both perfect.", "work_of_adhesion_against_a_perfect_face_J_m2": 2.47, "work_of_parting_one_layer_within_the_wire_J_m2": 5.62, "found_by": "learned potentials' searches over translations and the number of the wire's atoms, with the lowest forms relaxed in r²SCAN. The orientation and termination were chosen, and the interface was kept sharp."}, "in_the_perfect_crystal": [{"form": "interstitial", "r²SCAN": {"nearest_site_of_the_clean_cell_A": 1.76, "guest_to_neighbours_A": {"W": [1.95, 1.95, 1.96, 1.96]}, "guest_Voronoi_volume_A3": 10.2, "largest_move_of_the_host_A": 0.19, "guest_Bader_charge_e": -1.31}}, {"form": "in place of W", "r²SCAN": {"site_without_the_guest": {"neighbours": "14 W at a mean 2.92 Å", "Voronoi_volume_A3": 15.9}, "guest_off_that_site_A": 1.28, "guest_to_neighbours_A": {"W": [2.05, 2.21, 2.21, 2.21, 2.21]}, "guest_Voronoi_volume_A3": 13.7, "largest_move_of_the_host_A": 0.16, "guest_Bader_charge_e": -1.23, "above_the_lowest_eV": 0.28}}], "at_the_interface": [{"form": "interstitial, 1.1 Å from the plane", "r²SCAN": {"nearest_site_of_the_clean_cell_A": 2.0, "guest_to_neighbours_A": {"W": [2.08, 2.13, 2.13], "Ti": [2.11], "N": [2.59, 3.09, 3.09]}, "guest_Voronoi_volume_A3": 13.7, "largest_move_of_the_host_A": 0.16, "guest_Bader_charge_e": -1.24, "segregation_energy_eV": -3.96}}, {"form": "interstitial, 1.1 Å from the plane", "r²SCAN": {"nearest_site_of_the_clean_cell_A": 1.67, "guest_to_neighbours_A": {"W": [1.99, 2.09, 2.17, 2.17], "Ti": [2.26], "N": [2.72, 3.04, 3.05, 3.31]}, "guest_Voronoi_volume_A3": 11.5, "largest_move_of_the_host_A": 0.33, "guest_Bader_charge_e": -1.29, "segregation_energy_eV": -3.82}}, {"form": "interstitial, 1.1 Å from the plane", "r²SCAN": {"nearest_site_of_the_clean_cell_A": 1.64, "guest_to_neighbours_A": {"W": [1.98, 2.08, 2.17, 2.18], "Ti": [2.26]}, "guest_Voronoi_volume_A3": 11.5, "largest_move_of_the_host_A": 0.37, "guest_Bader_charge_e": -1.29, "segregation_energy_eV": -3.82}}, {"form": "in place of W, 1.2 Å from the plane", "r²SCAN": {"site_without_the_guest": {"neighbours": "1 N at a mean 2.17 Å, 7 W at a mean 2.87 Å and 3 Ti at a mean 2.94 Å", "Voronoi_volume_A3": 16.2}, "guest_off_that_site_A": 1.09, "guest_to_neighbours_A": {"Ti": [2.03], "W": [2.06, 2.08, 2.13], "N": [2.63, 2.82]}, "guest_Voronoi_volume_A3": 12.8, "largest_move_of_the_host_A": 0.81, "guest_Bader_charge_e": -1.24, "segregation_energy_eV": -3.53}}], "lowest_form": {"segregation_energy_eV": {"r²SCAN": -3.96, "PBEsol": -3.72, "RPBE": -3.64}, "agreement": "The methods agree on the sign. In r²SCAN, PBEsol and RPBE the interface binds the guest. They span 0.32 eV, or 8% of the largest."}, "cohesion": {"method": "The cell is parted between its two materials by 13 Å of vacuum, with a dipole correction, and relaxed. The change in the work of separation is the guest's energy on the faces less that in its lowest form at the interface (Rice and Wang's measure), so a positive one strengthens it and a negative one embrittles it. This is ideal brittle parting, with no plasticity, and it matters only as far as the guest gathers there. r²SCAN relaxed 9 of the potential's forms on the faces. Places that would also send a loosely bound W atom of the face to the perfect crystal aren't counted. The two materials stay joined at the cell's second interface.", "lab_check": "This sort missed its lab check, of the sign of a guest's effect on adhesion. With the guest in the lowest form that counted on either face, r²SCAN (in some cases r²SCAN+rVV10) had the right sign in 12 of 13 cases where it lowers a measured adhesion, and in 6 of 11 where it raises one (3 of 11 before we found values on oxides' faces unsound, and stopped counting them). With the guest kept on the wire's face those were 9 of 13 and 9 of 11. Most of the measurements are loose, and a bare face can be far more reactive than a real one.", "with_the_guest_on_the_face_of_the_wire": {"form": "added, 1.4 Å beyond the outermost plane of the face of W", "r²SCAN": {"guest_to_neighbours_A": {"W": [1.9, 1.96]}, "largest_move_of_the_host_A": 0.25, "guest_Bader_charge_e": -1.1, "change_in_work_function_eV": 0.18, "segregation_energy_eV": -5.4}, "change_in_work_of_separation_eV_per_guest": {"r²SCAN": -1.45, "PBEsol": -1.4, "RPBE": -1.68}, "at_this_coverage": {"r²SCAN": {"J_m2": -0.29, "percent_of_the_clean_work": -11.4}}, "agreement": "The methods agree on the sign. In r²SCAN, PBEsol and RPBE it lowers the work of separation of the interface. They span 0.28 eV, or 17% of the largest."}, "with_the_guest_on_the_face_of_the_other_material": {"form": "added, 2.1 Å beyond the outermost plane of the face of TiN", "r²SCAN": {"guest_to_neighbours_A": {"Ti": [1.63]}, "largest_move_of_the_host_A": 0.67, "guest_Bader_charge_e": -0.95, "change_in_work_function_eV": 1.32, "segregation_energy_eV": -3.99}, "change_in_work_of_separation_eV_per_guest": {"r²SCAN": -0.04, "PBEsol": 0.36, "RPBE": -0.36}, "at_this_coverage": {"r²SCAN": {"J_m2": -0.01, "percent_of_the_clean_work": -0.3}}, "agreement": "The methods disagree on the sign. In RPBE it lowers the work of this parting, which isn't the easiest. In PBEsol it raises the work of this parting, which isn't the easiest. In r²SCAN the value is within 0.05 eV of zero. They span 0.72 eV, or 200% of the largest."}}, "structure": {"about": "The lowest form at the interface, relaxed in r²SCAN, in Å, from the guest outwards. The interface is normal to z.", "cell": [[6.338, 6.338, 0.0], [-6.338, 6.338, 0.0], [-0.325, -0.159, 23.253]], "atoms": "O 0.00 0.00 0.00; W 2.08 0.00 0.08; Ti -0.84 0.00 1.93; W 0.41 1.56 -1.40; W 0.41 -1.56 -1.39; N 1.37 0.00 2.20; N -0.85 2.15 2.05; N -0.85 -2.15 2.04; W -1.22 3.03 0.07; W -1.22 -3.03 0.07; W -1.13 0.00 -3.08; Ti 1.25 2.04 2.25; Ti 1.25 -2.04 2.25; W -2.69 -1.58 -1.52; W -2.69 1.58 -1.52; N -2.99 0.00 2.02; W 2.05 0.00 -3.03; W 2.02 3.31 0.09; W 2.01 -3.31 0.09; W -3.95 0.00 0.04; Ti -2.91 -2.07 2.18; Ti -2.91 2.07 2.18; Ti 3.48 0.00 2.34; W 3.62 -1.60 -1.41; W 3.62 1.59 -1.41; N -0.82 0.00 4.20; W -1.10 3.17 -3.05; W -1.10 -3.17 -3.05; Ti 1.30 0.00 4.36; N 3.44 2.07 2.35; N 3.44 -2.08 2.36; Ti -0.83 -2.10 4.25; Ti -0.83 2.10 4.26; W 2.05 3.17 -3.03; W 2.05 -3.17 -3.03; N 1.34 4.15 2.18; N 1.34 -4.15 2.18; W 0.48 -1.59 -4.61; W 0.48 1.59 -4.61; Ti -0.75 4.28 2.30; Ti -0.75 -4.29 2.31; W 0.46 4.77 -1.42; W 0.46 -4.77 -1.42; N 1.29 2.11 4.35; N 1.29 -2.11 4.35; Ti -2.93 0.00 4.23; W 5.25 0.00 0.07; W -4.28 0.00 -3.06; N 3.41 0.00 4.41; W -2.69 1.59 -4.64; W -2.69 -1.59 -4.64; N -2.92 -2.10 4.29; N -2.92 2.10 4.30; Ti -5.11 0.00 2.31; Ti 3.40 2.16 4.31; Ti 3.40 -2.16 4.31; N 5.53 0.00 2.21; W 5.22 0.00 -3.04; W 3.64 -1.58 -4.59; W 3.64 1.58 -4.59; N -0.81 -4.21 4.37; N -0.81 4.21 4.37; Ti 1.33 4.19 4.30; Ti 1.34 -4.20 4.30; W -1.09 0.00 -6.20; Ti -0.84 -0.01 6.39; W 2.08 0.00 -6.19; N 1.28 0.00 6.44; W 0.47 4.75 -4.61; W 0.47 -4.75 -4.61; N -5.03 0.00 4.34; N -0.82 2.11 6.41; N -0.81 -2.10 6.42; Ti 1.31 2.14 6.48; Ti 1.31 -2.11 6.49; N -2.93 0.00 6.39; Ti 5.52 0.00 4.37; W -1.10 3.17 -6.20; W -1.10 -3.17 -6.20; W 2.07 -3.17 -6.19; W 2.07 3.17 -6.20; Ti 3.40 -0.01 6.53; Ti -2.93 2.16 6.47; Ti -2.93 -2.15 6.48; W -4.26 0.00 -6.21; N 3.40 2.09 6.49; N 3.40 -2.10 6.50; Ti -0.85 -4.19 6.48; Ti -0.86 4.21 6.49; N 1.29 -4.22 6.43; N 1.28 4.22 6.44; W 0.49 -1.59 -7.78; W 0.50 1.58 -7.78; W 5.24 0.00 -6.19; Ti -5.03 -0.01 6.42; W -2.67 1.58 -7.80; W -2.67 -1.58 -7.81; N 5.51 0.00 6.47; Ti 1.20 0.07 8.48; N -0.87 0.00 8.59; W 3.67 -1.59 -7.75; W 3.67 1.59 -7.77; Ti -0.79 2.06 8.52; Ti -0.76 -2.07 8.56; Ti -2.95 0.01 8.48; N 1.30 2.18 8.62; N 1.32 -2.17 8.65; N -2.95 -2.07 8.38; W 0.51 4.75 -7.78; W 0.50 -4.75 -7.78; N -2.95 2.07 8.42; W -1.09 0.00 -9.37; N 3.39 -0.03 8.87; Ti 3.39 2.04 8.65; Ti 3.39 -2.08 8.65; W 2.08 0.00 -9.33; N -0.86 -4.15 8.61; Ti 1.24 -4.28 8.52; N -0.87 4.15 8.63; Ti 1.21 4.26 8.55; W -1.06 3.15 -9.35; W -1.07 -3.16 -9.36; N -5.03 0.00 8.61; W 2.08 -3.18 -9.35; W 2.09 3.18 -9.36; Ti 5.58 0.06 8.51; W -4.23 0.00 -9.37; W 5.27 0.00 -9.33; W -1.33 -0.15 10.74; W 2.02 -0.23 10.87; W 0.50 -1.58 -10.98; W 0.51 1.58 -10.99; W 1.77 2.87 10.75; W -1.40 3.20 10.78; W -1.35 -3.46 10.74; W 1.83 -3.14 10.79; W -2.65 1.59 -11.02; W -2.65 -1.59 -11.02; W 3.69 -1.61 -10.84; W 3.69 1.61 -10.90; W -4.59 -0.15 10.75; W 4.72 -0.21 10.88; W 0.54 4.76 -10.97; W 0.53 -4.76 -10.99"}, "run_times": ["relaxations with the learned potential PET-MAD, which propose the guest's sites, 4 runs (128 to 143 atoms): 50 to 313 s each on 16 vCPUs (AMD EPYC, Intel Xeon).", "r²SCAN relaxation, 14 runs (128 to 144 atoms): 142 to 1,137 s each on 8 vCPUs (AMD EPYC, Intel Xeon).", "r²SCAN single point, with a search for lower electronic states, in the DFT code, 2 runs (128 to 143 atoms): 325 to 1,123 s each on 16 vCPUs (AMD EPYC, Intel Xeon).", "r²SCAN single point, with a search for lower electronic states, in the DFT code, 2 runs (128 to 129 atoms): 34 to 43 s each on one H200.", "PBEsol stresses of the perfect crystal, for its lattice, in the DFT code (1 atoms): 4 s on 16 vCPUs (AMD EPYC).", "PBEsol single point, with a search for lower electronic states, in the DFT code, 2 runs (128 to 129 atoms): 16 to 17 s each on one H200.", "RPBE stresses of the perfect crystal, for its lattice, in the DFT code (1 atoms): 5 s on 16 vCPUs (AMD EPYC).", "RPBE single point, with a search for lower electronic states, in the DFT code, 2 runs (128 to 129 atoms): 18 to 27 s each on one H200.", "r²SCAN single point, with a search for lower electronic states, in the DFT code, 11 runs (143 to 144 atoms): 49 to 118 s each on one H100.", "PBEsol single point, with a search for lower electronic states, in the DFT code, 6 runs (143 to 144 atoms): 25 to 54 s each on one H100.", "RPBE single point, with a search for lower electronic states, in the DFT code, 6 runs (143 to 144 atoms): 26 to 51 s each on one H100.", "r²SCAN relaxation, 17 runs (142 to 144 atoms): 20 to 50 s each on one H100."]}